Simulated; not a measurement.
{"formula": "NaLiO2", "space_group": "P6_3/mmc", "property": "band gap", "method": {"name": "HSE06, without phonons or spin–orbit coupling, but for the values that name the coupling", "program": "dft", "known_error": "In our tests on 150 semiconductors to which it gave 1 to 4 eV, HSE06 missed the measured gap by 0.3 eV on average, and was up to about 1 eV too narrow in ionic ones."}, "values": {"band_gap_eV": 3.71, "gap_type": "direct", "valence_top_at": "Γ", "conduction_bottom_at": "Γ", "least_direct_gap_eV": 3.71, "band_gap_with_spin_orbit_eV": 3.7}, "structure": {"cell": {"a": 3.274, "c": 8.652}, "sites": [["Na", "2a", 0, 0, 0], ["Li", "2c", "1/3", "2/3", 0.25], ["O", "4f", "1/3", "2/3", 0.6626]], "relaxed_in": "r²SCAN", "starting_structure": "a calculated one, made by putting other elements into a structure from the Materials Project or the Crystallography Open Database and relaxing it with the learned potential PET-OMat"}, "ground_state": {"method": "r²SCAN", "program": "dft", "energy_above_hull_meV_per_atom": 0, "band_gap_eV": 2.27, "magnetic_order": "none"}, "notes_on_the_results": {"notes": ["The gap with spin–orbit coupling is HSE06's, less the 0.01 eV that the coupling takes from the gap in r²SCAN on this structure."]}, "run_times": {"this_property": ["HSE06 single point with band energies (8 atoms, 147 k-points, bands at 3 k-points): 6 s on 16 vCPUs (AMD EPYC).", "r²SCAN+SOC single point with band energies (8 atoms, 147 k-points, with a search for the band edges over many further k-points): 8 s on 16 vCPUs (Intel Xeon).", "Together these used 3.7 vCPU-minutes.", "Of these, the runs added for a study of the band edges with spin–orbit coupling (methods run: r²SCAN+SOC) used 2.1 vCPU-minutes.", "A calculation may also rest on runs that weren't added for it."]}}